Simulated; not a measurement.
{"formula": "BaLaCuTiO6", "space_group": "Pmma", "property": "band gap and magnetic moments under pressure", "method": {"name": "r²SCAN, from cells of slightly less and more volume with the shape and atoms relaxed, at 0 K", "program": "dft", "known_error": "In our tests of r²SCAN on nine mostly stiff crystals without moments, the gap's dE/d ln V was on average 1.0 eV from the measured one and its dE/dP 7 meV per GPa, though a soft crystal's error per GPa can be many times that, and those tests say nothing of a magnet's slopes."}, "notes": ["The remaining notes are on the crystal's structure and ground state.", "r²SCAN can choose the wrong magnetic order, or give one to a crystal that really has none."], "caution": "The crystal's structure or ground state is in some doubt; see the notes after the results.", "values": {"gap_slope_with_pressure_meV_per_GPa": 6.2, "gap_slope_with_log_volume_eV": -1.13, "least_direct_gap_slope_with_log_volume_eV": -1.1, "log_moment_slope_with_log_volume": 0.04, "hydrostatic_bulk_modulus_GPa": 183}, "structure": {"cell": {"a": 5.573, "b": 3.926, "c": 22.075}, "sites": [["Ba", "2e", 0.25, 0, 0.0643], ["Ba", "2e", 0.25, 0, 0.805], ["La", "2e", 0.25, 0, 0.3197], ["La", "2e", 0.25, 0, 0.5612], ["Cu", "2f", 0.25, 0.5, 0.4395], ["Cu", "2f", 0.25, 0.5, 0.6822], ["Ti", "2f", 0.25, 0.5, 0.1934], ["Ti", "2f", 0.25, 0.5, 0.9353], ["O", "2b", 0, 0.5, 0], ["O", "2d", 0, 0.5, 0.5], ["O", "2e", 0.25, 0, 0.1958], ["O", "2e", 0.25, 0, 0.4386], ["O", "2e", 0.25, 0, 0.6765], ["O", "2e", 0.25, 0, 0.9353], ["O", "4j", -0.0002, 0.5, 0.6211], ["O", "4j", 0.0006, 0.5, 0.871], ["O", "4j", 0.0147, 0.5, 0.2579]], "relaxed_in": "r²SCAN", "starting_structure": "a calculated one from the Materials Project"}, "ground_state": {"method": "r²SCAN", "program": "dft", "energy_above_hull_meV_per_atom": 25, "band_gap_eV": 0.43, "magnetic_order": "antiferromagnetic"}, "notes_on_the_results": {"notes": ["With 2% less and more volume (steps of 0.02 in ln V), and the shape and atoms relaxed, in the same magnetic order, the pressure changes by +3.83 and −3.49 GPa, which is a bulk modulus of 183 GPa. Each 1% of volume changes a by 0.35%, b by 0.33% and c by 0.32%.", "The r²SCAN gap changes by +22 meV when squeezed and by −23 meV when stretched, so dE/d ln V is −1.13 eV and dE/dP is 6.2 meV per GPa.", "The least direct gap changes by +21 meV when squeezed and by −23 meV when stretched, so its dE/d ln V is −1.10 eV and its dE/dP is 6.0 meV per GPa.", "The integral of the spin density's size, which is 0.11 μB per atom, changes by −0.12% when squeezed and by +0.04% when stretched, so d ln m/d ln V is 0.04.", "The remaining notes are on the crystal's structure and ground state.", "Without a U, the gap in r²SCAN of a compound with moments on an open d shell can be several times too narrow."]}, "run_times": {"this_property": ["r²SCAN relaxation in a fixed cell, 6 runs (80 atoms, 40 k-points, spin-polarised): from 54 s (3 steps) to 3.5 min (6 steps) on 16 vCPUs, summing to 11 min.", "r²SCAN single point with band energies, 3 runs (80 atoms, 40 k-points, spin-polarised): from 59 s (bands at 30 k-points) to 3.1 min (bands at 29 k-points) on 16 vCPUs, summing to 6.0 min.", "Together these used 4.4 vCPU-hours."]}}